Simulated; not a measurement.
{"fragment": "SiH2Cl", "formula": "SiH2Cl", "covered_by": "O*, 15 in the cell, or 12.1 a nm²", "face": "tetragonal MoSi₂(112)", "about": "Part of a network of reactions for the thermal atomic layer deposition of MoSi2 on itself. The slab was cut from the crystal at rev-vdW-DF2's lattice (a = 3.215, c = 7.867 Å), and is 8.3 Å thick, with its lowest 57% of atoms held and Si outermost. In rev-vdW-DF2 it had the lowest surface energy of 19 endings of 9 low-index faces that aren't polar, each in its smallest cell, at chemical potentials midway between those of the film's equilibria with its two neighbouring solids. In rev-vdW-DF2's tests of this slab with Cl, CO and an adatom, a finer k-mesh than the energies' moved an energy of adsorption by up to 0.02 eV (1.8%), a wider cell (where the site was the same) by 0.03 eV (2.3%), and more held layers by 0.09 eV (7.4%), where the percentages are of those energies' mean size. Its outer atoms shift off their symmetric places, in patterns that lie within 0.02 eV a cell of one another. The film is taken to be this form of the crystal, though it may grow in another, or be amorphous.", "method": "Plane-wave PAW DFT in our DFT code. rev-vdW-DF2 made the structures and vibrations, from starts that learned potentials proposed, and r²SCAN+rVV10, optB88-vdW and RPBE are single points on those structures. optB88-vdW is close kin to rev-vdW-DF2, so their agreement shows little. RPBE has no dispersion, so it binds large fragments too weakly, to the slab and to each other. A star marks what is adsorbed. Energies are electronic, with no zero-point energy unless they say so. PET-MAD ran with D3 dispersion. The slab is Mo24Si60, with its lowest 48 atoms held, in a cell of 1.24 nm² by 25 Å, with a dipole correction. Its k-mesh is 2×2 shifted for structures and 3×3 for energies, which are extrapolated from a Gaussian smearing of 0.2 eV. Each energy had a search for lower electronic states. rev-vdW-DF2's also tested for a magnet, and the other methods have spin only where it found one. In a bond or a structure the slab's atoms are marked (s) and the layer's (l), and z is from the slab's highest atom under the layer alone. Atoms count as bonded within 1.22 times the sum of their covalent radii plus 0.1 Å, and hollows of different stacking aren't told apart. Wavenumbers are with the slab held still, so by the reduced mass the stretch of a bond to one of its atoms is too low, by up to about half where that atom is much the lighter. The layer is held still too, so the stretch of a heavy atom's bond to one of its light atoms can be several times too low. The layer's copies are spectators, and whatever the equation names is added to them. Every structure has that same count, which stay whole on the slab but are arranged anew, and its energy is taken against the layer alone, as its own search arranged it, which needn't be the lowest way. What is added can squeeze the spectators into the rest of a small cell, which can cost more than on a wide face at this coverage. Only a metal atom that is added, bare or in a complex, may bond to spectators, and not if one of its ligands is their like. Any other bond to one counts as another species, and so as another step. Whether such a layer would form, or last at a process's temperature, isn't tested here.", "the_layer_alone_in_rev-vdW-DF2": {"copies_by_their_bonds": {"O to 2 Si": 9, "O to 1 Mo and 2 Si": 6}, "it_rebuilds_the_face": "It moves atoms of the slab by up to about 1.5 Å."}, "known_errors": ["Against 9 binding energies of H, O and small molecules on Ru, Rh and Ir, derived from measurements, the mean absolute error was 0.33 eV (29% of the mean size) in rev-vdW-DF2, 0.49 (43%) in r²SCAN+rVV10, 0.33 (29%) in optB88-vdW and 0.29 (25%) in RPBE. In rev-vdW-DF2, all of them were too strong. RPBE's error is mostly that of NH₃ and two alkanes, which it binds too weakly or not at all. In rev-vdW-DF2, 7 differences between them of over 0.2 eV (0.61 on average) were 25% off, and 100% had the right sign. So rev-vdW-DF2 missed our pass mark (0.2 eV and 25%, with differences under 50% off and 85% right in sign). Trends between faces are barely tested. No measured case had a halogen, a precursor or a large ligand, or was on Mo or a compound.", "That check is of clean faces. Among spectators only two values were checked, water's binding among O on Ru and CO's barrier to burning among O on Rh (with 0.44 of a layer, against the measured 0.5), and the mean absolute error was 0.18 eV (20% of the mean size) in rev-vdW-DF2, 0.33 (37%) in r²SCAN+rVV10, 0.18 (21%) in optB88-vdW and 0.27 (30%) in RPBE. These are too few for a pass.", "A lower arrangement may exist. A fragment that is no step's reactant has seldom had such a start.", "Of 161 random states and tops on covered faces, a search twice as long from another seed found one lower by over 0.1 eV for 29 (18%), by 1.12 eV at most, and only a higher one for 25. It found one for 1 of the 2 that had none.", "In 14 random cases with no spin in the narrower cells, VASP's r²SCAN+rVV10 gave the saddles' heights over their two ends within 0.008 eV of this program's on average (1.0% of their mean size), and 0.04 eV at worst."], "search": "The learned potential PET-MAD relaxed 68 starts, and then 32 changes to the lowest. Some were set aside, as it bonded to a spectator (12 starts); it broke up (4 starts); one of the slab's atoms left its site (3 starts). Another learned potential relaxed the lowest again. DFT relaxed 5 of the proposed structures.", "reaction": "SiH4(g) + HCl(g) → SiH2Cl* + 1.5 H2(g)", "its_energy_eV": {"covered": {"rev-vdW-DF2": -1.11, "r²SCAN+rVV10": -1.1, "optB88-vdW": -1.27, "RPBE": -0.33, "range": "0.94 eV, 99% of their mean size (0.17 eV without RPBE)", "signs": "agree"}, "clean": {"rev-vdW-DF2": -1.66, "r²SCAN+rVV10": -1.76, "optB88-vdW": -1.73, "RPBE": -1.16}}, "rise_from_the_clean_face_eV": {"rev-vdW-DF2": 0.55, "r²SCAN+rVV10": 0.66, "optB88-vdW": 0.46, "RPBE": 0.83, "range": "0.37 eV, 59% of their mean size (0.20 eV without RPBE)", "signs": "agree"}, "in_rev-vdW-DF2": {"bonded": "Si to 1 Si; Cl to 1 Si", "bonded_on_the_clean_face": "Si to 1 Si", "bonds_to_the_slab_Å": {"Si1–Si(s)": [2.38], "Cl4–Si(s)": [2.63]}, "own_bonds_Å": {"Si1–H2": 1.49, "Si1–H3": 1.49, "Si1–Cl4": 2.14}, "bader_charge_e": -0.08, "bader_charges_e": {"Si1": 1.84, "H2": -0.61, "H3": -0.62, "Cl4": -0.69}, "work_function_eV": {"the_layer_alone": 5.82, "with_it": 5.55}, "wavenumbers_cm-1": "69 82 110 136 280 417 444 628 723 893 2151 2176", "to_the_nearest_spectators_Å": ["Cl4–O(l) 3.03", "Cl4–O(l) 3.17", "Cl4–O(l) 3.25"], "structure_Å": "Si1 0.00 0.00 2.03; H2 -0.87 -0.57 3.10; H3 1.44 -0.10 2.40; Cl4 -0.46 2.09 2.08; Si(s) -0.46 -0.56 -0.24; Si(s) 0.50 2.88 -0.24; O(l) 1.90 3.27 0.57; O(l) -3.18 2.06 0.45; O(l) -0.41 4.29 -0.31"}, "doubts": ["Some of these results are doubtful; see the notes after them."], "notes_on_the_results": {"doubts": ["SiH2Cl*, with the layer, moves an atom of the slab by about 1.46 Å, so it doesn't simply lie on the face as that was cut.", "In rev-vdW-DF2 1 of 5 starts of SiH2Cl* on the clean face didn't stay as they were. The lowest of those became SiHCl* + H*, 0.42 eV below the given state, which may be short-lived."]}, "run_times": ["a search for a fragment's layers with the learned potential PET-MAD (105 atoms): 2,355 s on 16 vCPUs (AMD EPYC).", "anneals by molecular dynamics, and relaxations with a learned potential, and not DFT (99 atoms): 109 s on one shared H100.", "relaxations with a learned potential, and not DFT, 2 runs (99 to 103 atoms): 1 to 2 s each on one shared H100.", "rev-vdW-DF2 relaxation of a slab in our DFT code, 10 runs (99 to 103 atoms): 56 to 268 s each on 16 vCPUs (AMD EPYC, Intel Xeon).", "rev-vdW-DF2 single point on a slab in our DFT code, with a search for lower electronic states, 3 runs (99 to 103 atoms): 24 to 332 s each on 16 vCPUs (AMD EPYC).", "a search for a fragment's poses with the learned potential PET-MAD (88 atoms): 205 s on 16 vCPUs (AMD EPYC).", "a search for a fragment's poses among spectators with the learned potential PET-MAD (103 atoms): 647 s on 16 vCPUs (AMD EPYC).", "r²SCAN+rVV10 single point on a slab in our DFT code, with a search for lower electronic states, 2 runs (99 to 103 atoms): 122 to 318 s each on 16 vCPUs (AMD EPYC, Intel Xeon).", "optB88-vdW single point on a slab in our DFT code, with a search for lower electronic states, 2 runs (99 to 103 atoms): 39 to 40 s each on 16 vCPUs (AMD EPYC).", "RPBE single point on a slab in our DFT code, with a search for lower electronic states, 2 runs (99 to 103 atoms): 28 to 51 s each on 16 vCPUs (AMD EPYC).", "rev-vdW-DF2 force constants of an adsorbate by finite differences in our DFT code (103 atoms): 350 s on 16 vCPUs (AMD EPYC)."]}